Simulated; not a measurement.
{"formula": "Ni5GaP2", "space_group": "Immm", "property": "plasma frequency and Fermi velocity", "method": {"name": "r²SCAN", "program": "The DFT code and BoltzTraP2 26.3.1", "known_error": "In our tests on 28 metals, its plasma frequencies missed the measured ones by 13% in the median and were mostly too high, most of all in the magnets Fe and FeSn, at 1.7 and 2.6 times the measured."}, "notes": ["BoltzTraP2 interpolated the bands from 903 irreducible k-points. The sums over the Fermi surface are at 300 K, without spin–orbit coupling. The plasma frequency is Drude's, unscreened. All electrons are taken to have one mean free path λ, which isn't calculated. Correlations that make electrons heavier are left out."], "caution": "The crystal's structure or ground state is in some doubt; see the notes after the results.", "structure": {"cell": {"a": 3.498, "b": 5.054, "c": 10.657}, "sites": [["Ni", "2a", 0, 0, 0], ["Ni", "8l", 0, 0.253, 0.3713], ["Ga", "2d", 0.5, 0, 0.5], ["P", "4i", 0, 0, 0.205]], "relaxed_in": "r²SCAN", "starting_structure": "a calculated one from the Alexandria database"}, "values": {"plasma_frequency_eV": 4.56, "rms_fermi_velocity_1e5_m_per_s": 4.14, "resistivity_times_mean_free_path_1e-16_ohm_m2": 10.7, "lowest_plasma_frequency_eV": 3.88, "highest_plasma_frequency_eV": 5.34, "resistivity_times_mean_free_path_along_best_axis_1e-16_ohm_m2": 8.28, "resistivity_times_mean_free_path_along_worst_axis_1e-16_ohm_m2": 12.9}, "ground_state": {"method": "r²SCAN", "program": "dft", "energy_above_hull_meV_per_atom": 59, "magnetic_order": "none"}, "notes_on_the_results": {"notes": ["The plasma frequency is 5.34 eV along a, 4.35 along c and 3.88 along b, with a root mean square of 4.56. On their own k-mesh, these sums have 0.55 states per eV and atom at the Fermi level.", "The resistivity times λ is 8.28 × 10⁻¹⁶ Ω m² along a, 12.0 along c and 12.9 along b, with a harmonic mean of 10.7.", "The remaining notes are on the crystal's structure and ground state.", "The crystal's relaxation moved far from the starting structure."]}, "run_times": {"this_property": ["r²SCAN single point with band energies (8 atoms, 480 k-points, bands at 162 k-points): 28 s on 4 vCPUs (Intel Xeon).", "r²SCAN single point with band energies, 4 runs (8 atoms, 480 k-points): from 6 s (bands at 320 k-points) to 20 s (bands at 903 k-points) on 16 vCPUs, summing to 55 s.", "BoltzTraP2, band interpolation and Boltzmann transport, 3 runs (8 atoms, 5 bands): from 5 s (408 irreducible k-points) to 8 s (903 irreducible k-points) on 4 vCPUs (AMD EPYC), summing to 19 s.", "Together these used 18 vCPU-minutes."]}}